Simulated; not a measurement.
{"series": "insertion in a surface bond, as the strain changes (reaction: SiCl₂(g) + H* → SiHCl₂*; crystal: Si; face: (001)-2×1; cover of the other sites: H; at a surface Si atom)", "what_changes": "the strain", "about": "These values are gathered from the members' own records, and the series may have further members that aren't given here. A pair of members is compared in the methods that have both. The methods disagree on it if two put it in opposite orders, each by more than any stated margin, and it's otherwise too close to tell if one is within that margin. Signs are counted likewise. A percentage is null where the mean size is within the margin. Agreement between methods doesn't show that they're right.", "quantities": [{"quantity": "the barrier from the lowest earlier minimum on the surface to the saddle, in eV", "methods_and_checks": [{"for": ["strained by −3.0% in its plane", "strained by −1.5% in its plane", "none", "strained by +1.5% in its plane"], "about": "Plane-wave PAW DFT on slabs in the DFT code, with no zero-point terms. A learned potential proposed the structures, r²SCAN+rVV10 converged them, and any other method is a single point on those. This sort of step hasn't been checked against measurements. Where 17 of our saddles' energies from the gas were set against experiments, mostly for small molecules on silicon and metals, r²SCAN+rVV10 was off by 0.38 eV on average (70% of their mean size), and too low in 16. On the same structures the error was 0.30 eV (55%) in rev-vdW-DF2, 0.28 eV (51%) in RPBE. RPBE has no dispersion term, so can put a state that dispersion binds, as it does a large adsorbed molecule, far too high. The methods' agreement is therefore also counted without it."}, {"for": ["strained by +3.0% in its plane"], "about": "Plane-wave PAW DFT on slabs in the DFT code, with no zero-point terms. A learned potential proposed the structures, r²SCAN+rVV10 converged them, and any other method is a single point on those. This sort of step hasn't been checked against measurements. Where 17 of our saddles' energies from the gas were set against experiments, mostly for small molecules on silicon and metals, r²SCAN+rVV10 was off by 0.38 eV on average (70% of their mean size), and too low in 16. On the same structures the error was 0.30 eV (55%) in rev-vdW-DF2, 0.28 eV (51%) in RPBE. RPBE has no dispersion term, so can put a state that dispersion binds, as it does a large adsorbed molecule, far too high. The methods' agreement is therefore also counted without it. A value “on a cluster” is a hybrid's on the slab, corrected to the named method on a cluster that is cut from it, and so isn't independent of that hybrid's."}], "members": [{"member": "strained by −3.0% in its plane", "r²SCAN+rVV10": 0.5, "HSE06-D3(BJ)": 0.68, "rev-vdW-DF2": 0.58, "RPBE": 0.42, "ωB97M-V": 0.73}, {"member": "strained by −1.5% in its plane", "r²SCAN+rVV10": 0.53, "HSE06-D3(BJ)": 0.71, "rev-vdW-DF2": 0.62, "RPBE": 0.45, "ωB97M-V": 0.77}, {"member": "none", "r²SCAN+rVV10": 0.56, "HSE06-D3(BJ)": 0.74, "rev-vdW-DF2": 0.65, "RPBE": 0.47, "ωB97M-V": 0.81}, {"member": "strained by +1.5% in its plane", "r²SCAN+rVV10": 0.59, "HSE06-D3(BJ)": 0.76, "rev-vdW-DF2": 0.68, "RPBE": 0.49, "ωB97M-V": 0.85}, {"member": "strained by +3.0% in its plane", "r²SCAN+rVV10": 0.61, "CCSD(T) on a cluster": 0.77, "HSE06-D3(BJ)": 0.78, "rev-vdW-DF2": 0.7, "RPBE": 0.5, "ωB97M-V": 0.89}], "agreement": {"margin": 0.03, "all methods but RPBE and CCSD(T) on a cluster": {"on_each_member's_sign": {"agree": 5, "disagree": 0}, "on_each_pair's_order": {"agree": 6, "disagree": 0, "too_close_to_tell": 4}}, "all methods": {"on_each_member's_sign": {"agree": 5, "disagree": 0}, "on_each_pair's_order": {"agree": 5, "disagree": 0, "too_close_to_tell": 5}}, "HSE06-D3(BJ) against r²SCAN+rVV10": {"on_each_member's_sign": {"agree": 5, "disagree": 0}, "on_each_pair's_order": {"agree": 6, "disagree": 0, "too_close_to_tell": 4}, "mean_difference": 0.176, "mean_absolute_difference_as_percent_of_the_mean_size": 31.5, "mean_absolute_difference_in_changes_between_members_as_percent_of_their_mean_size": 10.7}, "rev-vdW-DF2 against r²SCAN+rVV10": {"on_each_member's_sign": {"agree": 5, "disagree": 0}, "on_each_pair's_order": {"agree": 6, "disagree": 0, "too_close_to_tell": 4}, "mean_difference": 0.088, "mean_absolute_difference_as_percent_of_the_mean_size": 15.8, "mean_absolute_difference_in_changes_between_members_as_percent_of_their_mean_size": 7.1}, "ωB97M-V against r²SCAN+rVV10": {"on_each_member's_sign": {"agree": 5, "disagree": 0}, "on_each_pair's_order": {"agree": 6, "disagree": 0, "too_close_to_tell": 4}, "mean_difference": 0.252, "mean_absolute_difference_as_percent_of_the_mean_size": 45.2, "mean_absolute_difference_in_changes_between_members_as_percent_of_their_mean_size": 42.9}, "RPBE against r²SCAN+rVV10": {"on_each_member's_sign": {"agree": 5, "disagree": 0}, "on_each_pair's_order": {"agree": 5, "disagree": 0, "too_close_to_tell": 5}, "mean_difference": -0.092, "mean_absolute_difference_as_percent_of_the_mean_size": 16.5, "mean_absolute_difference_in_changes_between_members_as_percent_of_their_mean_size": 28.6}}}, {"quantity": "the largest rise on the whole way from the reactants to the products, any desorption included, in eV", "methods_and_checks": [{"for": ["strained by −3.0% in its plane", "strained by −1.5% in its plane", "none", "strained by +1.5% in its plane"], "about": "Plane-wave PAW DFT on slabs in the DFT code, with no zero-point terms. A learned potential proposed the structures, r²SCAN+rVV10 converged them, and any other method is a single point on those. This sort of step hasn't been checked against measurements. Where 17 of our saddles' energies from the gas were set against experiments, mostly for small molecules on silicon and metals, r²SCAN+rVV10 was off by 0.38 eV on average (70% of their mean size), and too low in 16. On the same structures the error was 0.30 eV (55%) in rev-vdW-DF2, 0.28 eV (51%) in RPBE. RPBE has no dispersion term, so can put a state that dispersion binds, as it does a large adsorbed molecule, far too high. The methods' agreement is therefore also counted without it."}, {"for": ["strained by +3.0% in its plane"], "about": "Plane-wave PAW DFT on slabs in the DFT code, with no zero-point terms. A learned potential proposed the structures, r²SCAN+rVV10 converged them, and any other method is a single point on those. This sort of step hasn't been checked against measurements. Where 17 of our saddles' energies from the gas were set against experiments, mostly for small molecules on silicon and metals, r²SCAN+rVV10 was off by 0.38 eV on average (70% of their mean size), and too low in 16. On the same structures the error was 0.30 eV (55%) in rev-vdW-DF2, 0.28 eV (51%) in RPBE. RPBE has no dispersion term, so can put a state that dispersion binds, as it does a large adsorbed molecule, far too high. The methods' agreement is therefore also counted without it. A value “on a cluster” is a hybrid's on the slab, corrected to the named method on a cluster that is cut from it, and so isn't independent of that hybrid's."}], "members": [{"member": "strained by −3.0% in its plane", "r²SCAN+rVV10": 0.5, "HSE06-D3(BJ)": 0.68, "rev-vdW-DF2": 0.58, "RPBE": 0.81, "ωB97M-V": 0.73}, {"member": "strained by −1.5% in its plane", "r²SCAN+rVV10": 0.53, "HSE06-D3(BJ)": 0.71, "rev-vdW-DF2": 0.62, "RPBE": 0.78, "ωB97M-V": 0.77}, {"member": "none", "r²SCAN+rVV10": 0.56, "HSE06-D3(BJ)": 0.74, "rev-vdW-DF2": 0.65, "RPBE": 0.76, "ωB97M-V": 0.81}, {"member": "strained by +1.5% in its plane", "r²SCAN+rVV10": 0.59, "HSE06-D3(BJ)": 0.76, "rev-vdW-DF2": 0.68, "RPBE": 0.73, "ωB97M-V": 0.85}, {"member": "strained by +3.0% in its plane", "r²SCAN+rVV10": 0.61, "CCSD(T) on a cluster": 0.77, "HSE06-D3(BJ)": 0.78, "rev-vdW-DF2": 0.7, "RPBE": 0.71, "ωB97M-V": 0.89}], "agreement": {"margin": 0.03, "all methods but RPBE and CCSD(T) on a cluster": {"on_each_member's_sign": {"agree": 5, "disagree": 0}, "on_each_pair's_order": {"agree": 6, "disagree": 0, "too_close_to_tell": 4}}, "all methods": {"on_each_member's_sign": {"agree": 5, "disagree": 0}, "on_each_pair's_order": {"agree": 0, "disagree": 6, "too_close_to_tell": 4}}, "HSE06-D3(BJ) against r²SCAN+rVV10": {"on_each_member's_sign": {"agree": 5, "disagree": 0}, "on_each_pair's_order": {"agree": 6, "disagree": 0, "too_close_to_tell": 4}, "mean_difference": 0.176, "mean_absolute_difference_as_percent_of_the_mean_size": 31.5, "mean_absolute_difference_in_changes_between_members_as_percent_of_their_mean_size": 10.7}, "rev-vdW-DF2 against r²SCAN+rVV10": {"on_each_member's_sign": {"agree": 5, "disagree": 0}, "on_each_pair's_order": {"agree": 6, "disagree": 0, "too_close_to_tell": 4}, "mean_difference": 0.088, "mean_absolute_difference_as_percent_of_the_mean_size": 15.8, "mean_absolute_difference_in_changes_between_members_as_percent_of_their_mean_size": 7.1}, "ωB97M-V against r²SCAN+rVV10": {"on_each_member's_sign": {"agree": 5, "disagree": 0}, "on_each_pair's_order": {"agree": 6, "disagree": 0, "too_close_to_tell": 4}, "mean_difference": 0.252, "mean_absolute_difference_as_percent_of_the_mean_size": 45.2, "mean_absolute_difference_in_changes_between_members_as_percent_of_their_mean_size": 42.9}, "RPBE against r²SCAN+rVV10": {"on_each_member's_sign": {"agree": 5, "disagree": 0}, "on_each_pair's_order": {"agree": 0, "disagree": 6, "too_close_to_tell": 4}, "mean_difference": 0.2, "mean_absolute_difference_as_percent_of_the_mean_size": 35.8, "mean_absolute_difference_in_changes_between_members_as_percent_of_their_mean_size": 189.3}}}, {"quantity": "the saddle's energy from the gas, in eV", "methods_and_checks": [{"for": ["strained by −3.0% in its plane", "strained by −1.5% in its plane", "none", "strained by +1.5% in its plane"], "about": "Plane-wave PAW DFT on slabs in the DFT code, with no zero-point terms. A learned potential proposed the structures, r²SCAN+rVV10 converged them, and any other method is a single point on those. This sort of step hasn't been checked against measurements. Where 17 of our saddles' energies from the gas were set against experiments, mostly for small molecules on silicon and metals, r²SCAN+rVV10 was off by 0.38 eV on average (70% of their mean size), and too low in 16. On the same structures the error was 0.30 eV (55%) in rev-vdW-DF2, 0.28 eV (51%) in RPBE. RPBE has no dispersion term, so can put a state that dispersion binds, as it does a large adsorbed molecule, far too high. The methods' agreement is therefore also counted without it."}, {"for": ["strained by +3.0% in its plane"], "about": "Plane-wave PAW DFT on slabs in the DFT code, with no zero-point terms. A learned potential proposed the structures, r²SCAN+rVV10 converged them, and any other method is a single point on those. This sort of step hasn't been checked against measurements. Where 17 of our saddles' energies from the gas were set against experiments, mostly for small molecules on silicon and metals, r²SCAN+rVV10 was off by 0.38 eV on average (70% of their mean size), and too low in 16. On the same structures the error was 0.30 eV (55%) in rev-vdW-DF2, 0.28 eV (51%) in RPBE. RPBE has no dispersion term, so can put a state that dispersion binds, as it does a large adsorbed molecule, far too high. The methods' agreement is therefore also counted without it. A value “on a cluster” is a hybrid's on the slab, corrected to the named method on a cluster that is cut from it, and so isn't independent of that hybrid's."}], "members": [{"member": "strained by −3.0% in its plane", "r²SCAN+rVV10": -0.05, "HSE06-D3(BJ)": -0.19, "rev-vdW-DF2": 0.12, "RPBE": 0.81, "ωB97M-V": 0.29}, {"member": "strained by −1.5% in its plane", "r²SCAN+rVV10": -0.06, "HSE06-D3(BJ)": -0.2, "rev-vdW-DF2": 0.11, "RPBE": 0.78, "ωB97M-V": 0.27}, {"member": "none", "r²SCAN+rVV10": -0.07, "HSE06-D3(BJ)": -0.2, "rev-vdW-DF2": 0.09, "RPBE": 0.76, "ωB97M-V": 0.26}, {"member": "strained by +1.5% in its plane", "r²SCAN+rVV10": -0.08, "HSE06-D3(BJ)": -0.2, "rev-vdW-DF2": 0.08, "RPBE": 0.73, "ωB97M-V": 0.25}, {"member": "strained by +3.0% in its plane", "r²SCAN+rVV10": -0.09, "CCSD(T) on a cluster": 0.18, "HSE06-D3(BJ)": -0.2, "rev-vdW-DF2": 0.07, "RPBE": 0.71, "ωB97M-V": 0.25}], "agreement": {"margin": 0.03, "all methods but RPBE and CCSD(T) on a cluster": {"on_each_member's_sign": {"agree": 0, "disagree": 5}, "on_each_pair's_order": {"agree": 0, "disagree": 0, "too_close_to_tell": 10}}, "all methods": {"on_each_member's_sign": {"agree": 0, "disagree": 5}, "on_each_pair's_order": {"agree": 0, "disagree": 0, "too_close_to_tell": 10}}, "HSE06-D3(BJ) against r²SCAN+rVV10": {"on_each_member's_sign": {"agree": 5, "disagree": 0}, "on_each_pair's_order": {"agree": 0, "disagree": 0, "too_close_to_tell": 10}, "mean_difference": -0.128, "mean_absolute_difference_as_percent_of_the_mean_size": 182.9, "mean_absolute_difference_in_changes_between_members_as_percent_of_their_mean_size": null}, "rev-vdW-DF2 against r²SCAN+rVV10": {"on_each_member's_sign": {"agree": 0, "disagree": 5}, "on_each_pair's_order": {"agree": 1, "disagree": 0, "too_close_to_tell": 9}, "mean_difference": 0.164, "mean_absolute_difference_as_percent_of_the_mean_size": 234.3, "mean_absolute_difference_in_changes_between_members_as_percent_of_their_mean_size": null}, "ωB97M-V against r²SCAN+rVV10": {"on_each_member's_sign": {"agree": 0, "disagree": 5}, "on_each_pair's_order": {"agree": 1, "disagree": 0, "too_close_to_tell": 9}, "mean_difference": 0.334, "mean_absolute_difference_as_percent_of_the_mean_size": 477.1, "mean_absolute_difference_in_changes_between_members_as_percent_of_their_mean_size": null}, "RPBE against r²SCAN+rVV10": {"on_each_member's_sign": {"agree": 0, "disagree": 5}, "on_each_pair's_order": {"agree": 1, "disagree": 0, "too_close_to_tell": 9}, "mean_difference": 0.828, "mean_absolute_difference_as_percent_of_the_mean_size": 1182.9, "mean_absolute_difference_in_changes_between_members_as_percent_of_their_mean_size": null}}}, {"quantity": "the adsorption energy, in eV", "methods_and_checks": [{"for": ["strained by −3.0% in its plane", "strained by −1.5% in its plane", "none", "strained by +1.5% in its plane"], "about": "Plane-wave PAW DFT on slabs in the DFT code, with no zero-point terms. A learned potential proposed the structures, r²SCAN+rVV10 converged them, and any other method is a single point on those. This sort of step hasn't been checked against measurements. Where 17 of our saddles' energies from the gas were set against experiments, mostly for small molecules on silicon and metals, r²SCAN+rVV10 was off by 0.38 eV on average (70% of their mean size), and too low in 16. On the same structures the error was 0.30 eV (55%) in rev-vdW-DF2, 0.28 eV (51%) in RPBE. RPBE has no dispersion term, so can put a state that dispersion binds, as it does a large adsorbed molecule, far too high. The methods' agreement is therefore also counted without it."}, {"for": ["strained by +3.0% in its plane"], "about": "Plane-wave PAW DFT on slabs in the DFT code, with no zero-point terms. A learned potential proposed the structures, r²SCAN+rVV10 converged them, and any other method is a single point on those. This sort of step hasn't been checked against measurements. Where 17 of our saddles' energies from the gas were set against experiments, mostly for small molecules on silicon and metals, r²SCAN+rVV10 was off by 0.38 eV on average (70% of their mean size), and too low in 16. On the same structures the error was 0.30 eV (55%) in rev-vdW-DF2, 0.28 eV (51%) in RPBE. RPBE has no dispersion term, so can put a state that dispersion binds, as it does a large adsorbed molecule, far too high. The methods' agreement is therefore also counted without it. A value “on a cluster” is a hybrid's on the slab, corrected to the named method on a cluster that is cut from it, and so isn't independent of that hybrid's."}], "members": [{"member": "strained by −3.0% in its plane", "r²SCAN+rVV10": -0.54, "HSE06-D3(BJ)": -0.86, "rev-vdW-DF2": -0.46, "RPBE": 0.39, "ωB97M-V": -0.44}, {"member": "strained by −1.5% in its plane", "r²SCAN+rVV10": -0.59, "HSE06-D3(BJ)": -0.91, "rev-vdW-DF2": -0.51, "RPBE": 0.34, "ωB97M-V": -0.5}, {"member": "none", "r²SCAN+rVV10": -0.63, "HSE06-D3(BJ)": -0.94, "rev-vdW-DF2": -0.56, "RPBE": 0.28, "ωB97M-V": -0.55}, {"member": "strained by +1.5% in its plane", "r²SCAN+rVV10": -0.67, "HSE06-D3(BJ)": -0.97, "rev-vdW-DF2": -0.6, "RPBE": 0.25, "ωB97M-V": -0.6}, {"member": "strained by +3.0% in its plane", "r²SCAN+rVV10": -0.7, "CCSD(T) on a cluster": -0.59, "HSE06-D3(BJ)": -0.98, "rev-vdW-DF2": -0.63, "RPBE": 0.21, "ωB97M-V": -0.64}], "agreement": {"margin": 0.03, "all methods but RPBE and CCSD(T) on a cluster": {"on_each_member's_sign": {"agree": 5, "disagree": 0}, "on_each_pair's_order": {"agree": 7, "disagree": 0, "too_close_to_tell": 3}}, "all methods": {"on_each_member's_sign": {"agree": 0, "disagree": 5}, "on_each_pair's_order": {"agree": 7, "disagree": 0, "too_close_to_tell": 3}}, "HSE06-D3(BJ) against r²SCAN+rVV10": {"on_each_member's_sign": {"agree": 5, "disagree": 0}, "on_each_pair's_order": {"agree": 7, "disagree": 0, "too_close_to_tell": 3}, "mean_difference": -0.306, "mean_absolute_difference_as_percent_of_the_mean_size": 48.9, "mean_absolute_difference_in_changes_between_members_as_percent_of_their_mean_size": 25.0}, "rev-vdW-DF2 against r²SCAN+rVV10": {"on_each_member's_sign": {"agree": 5, "disagree": 0}, "on_each_pair's_order": {"agree": 9, "disagree": 0, "too_close_to_tell": 1}, "mean_difference": 0.074, "mean_absolute_difference_as_percent_of_the_mean_size": 11.8, "mean_absolute_difference_in_changes_between_members_as_percent_of_their_mean_size": 7.5}, "ωB97M-V against r²SCAN+rVV10": {"on_each_member's_sign": {"agree": 5, "disagree": 0}, "on_each_pair's_order": {"agree": 9, "disagree": 0, "too_close_to_tell": 1}, "mean_difference": 0.08, "mean_absolute_difference_as_percent_of_the_mean_size": 12.8, "mean_absolute_difference_in_changes_between_members_as_percent_of_their_mean_size": 25.0}, "RPBE against r²SCAN+rVV10": {"on_each_member's_sign": {"agree": 0, "disagree": 5}, "on_each_pair's_order": {"agree": 8, "disagree": 0, "too_close_to_tell": 2}, "mean_difference": 0.92, "mean_absolute_difference_as_percent_of_the_mean_size": 147.0, "mean_absolute_difference_in_changes_between_members_as_percent_of_their_mean_size": 15.0}}}, {"quantity": "the reaction energy, in eV", "methods_and_checks": [{"for": ["strained by −3.0% in its plane", "strained by −1.5% in its plane", "none", "strained by +1.5% in its plane"], "about": "Plane-wave PAW DFT on slabs in the DFT code, with no zero-point terms. A learned potential proposed the structures, r²SCAN+rVV10 converged them, and any other method is a single point on those. This sort of step hasn't been checked against measurements. Where 17 of our saddles' energies from the gas were set against experiments, mostly for small molecules on silicon and metals, r²SCAN+rVV10 was off by 0.38 eV on average (70% of their mean size), and too low in 16. On the same structures the error was 0.30 eV (55%) in rev-vdW-DF2, 0.28 eV (51%) in RPBE. RPBE has no dispersion term, so can put a state that dispersion binds, as it does a large adsorbed molecule, far too high. The methods' agreement is therefore also counted without it."}, {"for": ["strained by +3.0% in its plane"], "about": "Plane-wave PAW DFT on slabs in the DFT code, with no zero-point terms. A learned potential proposed the structures, r²SCAN+rVV10 converged them, and any other method is a single point on those. This sort of step hasn't been checked against measurements. Where 17 of our saddles' energies from the gas were set against experiments, mostly for small molecules on silicon and metals, r²SCAN+rVV10 was off by 0.38 eV on average (70% of their mean size), and too low in 16. On the same structures the error was 0.30 eV (55%) in rev-vdW-DF2, 0.28 eV (51%) in RPBE. RPBE has no dispersion term, so can put a state that dispersion binds, as it does a large adsorbed molecule, far too high. The methods' agreement is therefore also counted without it. A value “on a cluster” is a hybrid's on the slab, corrected to the named method on a cluster that is cut from it, and so isn't independent of that hybrid's."}], "members": [{"member": "strained by −3.0% in its plane", "r²SCAN+rVV10": -1.99, "HSE06-D3(BJ)": -2.15, "rev-vdW-DF2": -1.7, "RPBE": -1.05, "ωB97M-V": -1.78}, {"member": "strained by −1.5% in its plane", "r²SCAN+rVV10": -2.01, "HSE06-D3(BJ)": -2.17, "rev-vdW-DF2": -1.72, "RPBE": -1.07, "ωB97M-V": -1.81}, {"member": "none", "r²SCAN+rVV10": -2.03, "HSE06-D3(BJ)": -2.18, "rev-vdW-DF2": -1.74, "RPBE": -1.07, "ωB97M-V": -1.83}, {"member": "strained by +1.5% in its plane", "r²SCAN+rVV10": -2.04, "HSE06-D3(BJ)": -2.19, "rev-vdW-DF2": -1.75, "RPBE": -1.09, "ωB97M-V": -1.85}, {"member": "strained by +3.0% in its plane", "r²SCAN+rVV10": -2.05, "CCSD(T) on a cluster": -1.98, "HSE06-D3(BJ)": -2.19, "rev-vdW-DF2": -1.76, "RPBE": -1.1, "ωB97M-V": -1.85}], "agreement": {"margin": 0.03, "all methods but RPBE and CCSD(T) on a cluster": {"on_each_member's_sign": {"agree": 5, "disagree": 0}, "on_each_pair's_order": {"agree": 2, "disagree": 0, "too_close_to_tell": 8}}, "all methods": {"on_each_member's_sign": {"agree": 5, "disagree": 0}, "on_each_pair's_order": {"agree": 2, "disagree": 0, "too_close_to_tell": 8}}, "HSE06-D3(BJ) against r²SCAN+rVV10": {"on_each_member's_sign": {"agree": 5, "disagree": 0}, "on_each_pair's_order": {"agree": 2, "disagree": 0, "too_close_to_tell": 8}, "mean_difference": -0.152, "mean_absolute_difference_as_percent_of_the_mean_size": 7.5, "mean_absolute_difference_in_changes_between_members_as_percent_of_their_mean_size": null}, "rev-vdW-DF2 against r²SCAN+rVV10": {"on_each_member's_sign": {"agree": 5, "disagree": 0}, "on_each_pair's_order": {"agree": 4, "disagree": 0, "too_close_to_tell": 6}, "mean_difference": 0.29, "mean_absolute_difference_as_percent_of_the_mean_size": 14.3, "mean_absolute_difference_in_changes_between_members_as_percent_of_their_mean_size": null}, "ωB97M-V against r²SCAN+rVV10": {"on_each_member's_sign": {"agree": 5, "disagree": 0}, "on_each_pair's_order": {"agree": 4, "disagree": 0, "too_close_to_tell": 6}, "mean_difference": 0.2, "mean_absolute_difference_as_percent_of_the_mean_size": 9.9, "mean_absolute_difference_in_changes_between_members_as_percent_of_their_mean_size": null}, "RPBE against r²SCAN+rVV10": {"on_each_member's_sign": {"agree": 5, "disagree": 0}, "on_each_pair's_order": {"agree": 2, "disagree": 0, "too_close_to_tell": 8}, "mean_difference": 0.948, "mean_absolute_difference_as_percent_of_the_mean_size": 46.8, "mean_absolute_difference_in_changes_between_members_as_percent_of_their_mean_size": null}}}]}